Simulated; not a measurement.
{"material": "amorphous Hf₀.₉Ti₀.₁O₂ on monolayer WSe₂", "family": "amorphous insulators on monolayer channels", "design": {"channel": "WSe2", "host": "Hf", "guest": "Ti", "share": 0.1, "nitrogen": 0}, "what": "one periodic stack of amorphous Hf₀.₉Ti₀.₁O₂ and monolayer WSe₂, with two interfaces", "formula": "Hf36Ti4W12H8O84Se24", "method": "A stack is periodic, with one perfect trigonal prismatic sheet of 12 formula units between the two faces of a film of the insulator. The film was melted and quenched alone by the learned potential PET-MAD, with every mass set to 25 u, and four hydrogens on each face, which extra anions balance (two H₂O in an oxide). Restraints kept it within 21 Å, the anions apart, and each hydrogen on an anion near its face. That potential, with D3's dispersion, laid the sheet on the film and set the stack's height. Then r²SCAN+rVV10 relaxed its atoms for up to about eight steps at Γ, and r²SCAN at one other k-point lined up the sheet and the film's middle by the potentials at their atoms. The insulator's edges are medians over 6 cells of the glass alone, which PET-MAD quenched and r²SCAN relaxed. They are from PBE0 with 1/ε∞ of exact exchange, in one snapshot of PET-MAD's zero-point and 300 K vibrations. The sheet is cut from the 2H crystal, as r²SCAN+rVV10 relaxes that. Its edges are the free sheet's in HSE06, each moved as spin–orbit coupling moves r²SCAN's. The code is our DFT code, but for the crystal, the spin–orbit shifts and the glass's ε∞, which are VASP's.", "check_against_measurements": {"summary": "This method failed its check, against 20 barriers for holes by photoemission on MoS₂ and WS₂ of one or more layers. A change of insulator was 1.31 eV off (root mean square), where 0.5 was allowed and predicting no change gives 1.28. The values were 1.0 eV off, and the worst, one each of TiO₂ and ZnO, 2.5 eV. Three changes of channel on silica were 0.95 eV off, against 0.57. Six conduction edges by internal photoemission were from 0.4 eV too low to 1.4 eV too high. These figures are from before hydrogen was tethered to the anions in the melt. The channel's gap, which the barrier for electrons subtracts, is unchecked, as are the density, the permittivity and the bonds.", "properties": {}}, "caveats": ["The barriers rest on the dipoles of the film's faces, which the potential and the assumed amount of hydrogen set, and the standard errors leave that out. The potential feels no long-range field, and nothing keeps a film unpolarised. So a stack's barriers are for the film's middle, between faces whose own can differ by 2 eV. An insulator that is grown on a sheet may meet it quite differently, and its screening of the sheet's gap isn't included.", "A stack has a gap if r²SCAN gives it over 0.3 eV at its one k-point. The others are averaged in, and the mean is unsound if they are the majority.", "By our own rule, a cell is partly crystallised if its cations' strongest Bragg peak is over half a perfect crystal's. Glassy ones have 0.15 to 0.4 of it, and some lie between.", "The hybrid's gaps of these glasses can miss those of real films by about 2 eV either way. Silica's is 9.9 eV against a measured 8.9 (Afanas'ev and Stesmans, 2000).", "The quick quench leaves defects in some films, such as molecules of water, or silicon with under four anions."], "this_stack": {"electron_barrier_ev": 1.099, "hole_barrier_ev": 2.964, "r2scan_gap_at_one_k_point_ev": 1.886}, "mean_of_all_stacks": {"electron_barrier_ev": 1.17, "hole_barrier_ev": 2.893, "percent_with_a_gap": 100.0}, "partly_crystallised": false, "strongest_bragg_peak_of_the_cations": 0.35, "closest_pair_across_without_hydrogen": {"atoms": "Se–O", "angstrom": 3.06}, "hydrogens_on_no_anion": 0, "oxygens_with_two_or_more_hydrogens": 1, "quench_ps": 13.8, "structure_from_learned_potential": {"lattice_angstrom": [[11.424, 0.0, 0.0], [-5.712, 9.894, 0.0], [0.0, 0.0, 24.683]], "sites_fractional": [["W", 0.1704, 0.6812, 0.0692], ["Se", 0.836, 0.3457, 0.0018], ["Se", 0.8359, 0.3469, 0.1367], ["W", 0.3364, 0.013, 0.0697], ["Se", 0.0037, 0.6809, 0.0017], ["Se", 0.0031, 0.6798, 0.1358], ["W", 0.1688, 0.1799, 0.07], ["Se", 0.8367, 0.8471, 0.0017], ["Se", 0.8359, 0.8461, 0.1366], ["W", 0.3364, 0.5137, 0.0695], ["Se", 0.0026, 0.1795, 0.0025], ["Se", 0.0017, 0.1796, 0.1371], ["W", 0.5026, 0.8465, 0.0694], ["Se", 0.1696, 0.5142, 0.0028], ["Se", 0.1692, 0.5134, 0.1368], ["W", 0.5015, 0.3447, 0.069], ["Se", 0.1701, 0.0148, 0.0031], ["Se", 0.169, 0.013, 0.1372], ["W", 0.6694, 0.6812, 0.0689], ["Se", 0.3353, 0.346, 0.0023], ["Se", 0.3364, 0.347, 0.1368], ["W", 0.8357, 0.0129, 0.0695], ["Se", 0.5023, 0.6798, 0.0018], ["Se", 0.5033, 0.6801, 0.1367], ["W", 0.6694, 0.1793, 0.0694], ["Se", 0.3367, 0.8475, 0.0018], ["Se", 0.3363, 0.8465, 0.1371], ["W", 0.8369, 0.5129, 0.0687], ["Se", 0.5025, 0.1785, 0.002], ["Se", 0.503, 0.18, 0.1369], ["W", 0.003, 0.8471, 0.0694], ["Se", 0.6692, 0.5131, 0.002], ["Se", 0.6681, 0.5122, 0.1346], ["W", 0.0021, 0.3461, 0.0697], ["Se", 0.6694, 0.0127, 0.0021], ["Se", 0.6694, 0.013, 0.1369], ["O", 0.022, 0.8751, 0.653], ["O", 0.39, 0.6939, 0.826], ["O", 0.7347, 0.2876, 0.8067], ["O", 0.7876, 0.1299, 0.7325], ["O", 0.8308, 0.8424, 0.5447], ["O", 0.3624, 0.6268, 0.4419], ["Hf", 0.8569, 0.6601, 0.317], ["Hf", 0.557, 0.3068, 0.8139], ["Hf", 0.0104, 0.5667, 0.5172], ["Hf", 0.4041, 0.2135, 0.6836], ["Hf", 0.13, 0.9891, 0.3752], ["O", 0.2765, 0.0321, 0.735], ["O", 0.5964, 0.8861, 0.5216], ["Hf", 0.5568, 0.8, 0.7848], ["O", 0.2353, 0.5754, 0.3494], ["O", 0.9179, 0.2002, 0.8352], ["Hf", 0.3096, 0.9237, 0.4581], ["O", 0.72, 0.692, 0.3589], ["O", 0.0315, 0.8707, 0.7789], ["O", 0.6219, 0.4546, 0.5329], ["O", 0.0318, 0.5156, 0.8194], ["Ti", 0.6104, 0.5132, 0.3946], ["O", 0.1773, 0.7151, 0.473], ["Hf", 0.7872, 0.6459, 0.5209], ["Hf", 0.2144, 0.6259, 0.7881], ["Hf", 0.8249, 0.8293, 0.6347], ["O", 0.7805, 0.4839, 0.6932], ["Hf", 0.8134, 0.8966, 0.378], ["Hf", 0.4401, 0.7524, 0.6508], ["O", 0.3117, 0.0682, 0.627], ["O", 0.8388, 0.6448, 0.2393], ["O", 0.8807, 0.0327, 0.629], ["O", 0.2883, 0.0612, 0.3105], ["Hf", 0.1116, 0.5642, 0.6612], ["O", 0.4897, 0.8655, 0.7223], ["O", 0.8593, 0.292, 0.3509], ["Hf", 0.3562, 0.4572, 0.7215], ["O", 0.8339, 0.0143, 0.3189], ["O", 0.2136, 0.8507, 0.3836], ["Hf", 0.1271, 0.8379, 0.7154], ["O", 0.5326, 0.1901, 0.7336], ["O", 0.5259, 0.4303, 0.6727], ["O", 0.6387, 0.8222, 0.6308], ["O", 0.8754, 0.0943, 0.4242], ["O", 0.2573, 0.8269, 0.7789], ["O", 0.6553, 0.6364, 0.46], ["O", 0.9692, 0.8555, 0.3321], ["O", 0.4647, 0.4763, 0.3577], ["Hf", 0.9844, 0.2867, 0.4661], ["O", 0.2613, 0.2149, 0.8306], ["O", 0.1973, 0.7873, 0.6494], ["O", 0.775, 0.2567, 0.4556], ["O", 0.7135, 0.4721, 0.3456], ["O", 0.0928, 0.4336, 0.5264], ["O", 0.0176, 0.0361, 0.8391], ["Hf", 0.4425, 0.0013, 0.7646], ["O", 0.1134, 0.1368, 0.3497], ["O", 0.4168, 0.101, 0.8282], ["Hf", 0.9632, 0.0117, 0.5023], ["O", 0.1041, 0.2126, 0.4964], ["O", 0.459, 0.5928, 0.5465], ["O", 0.7276, 0.6341, 0.6069], ["Hf", 0.8216, 0.4082, 0.3955], ["O", 0.2675, 0.639, 0.6014], ["O", 0.4951, 0.9952, 0.4366], ["O", 0.8448, 0.0981, 0.5231], ["Hf", 0.2067, 0.0237, 0.8229], ["O", 0.0054, 0.4734, 0.4387], ["O", 0.9917, 0.0902, 0.7335], ["Ti", 0.9074, 0.9311, 0.7679], ["O", 0.3588, 0.3762, 0.4527], ["O", 0.0691, 0.3065, 0.2714], ["Hf", 0.7058, 0.0112, 0.5878], ["O", 0.5828, 0.9905, 0.8138], ["Ti", 0.6464, 0.3065, 0.5016], ["O", 0.2062, 0.4228, 0.7772], ["Hf", 0.8812, 0.4625, 0.7664], ["O", 0.5397, 0.6439, 0.7397], ["O", 0.4568, 0.1958, 0.5168], ["O", 0.7446, 0.5164, 0.7935], ["O", 0.2524, 0.0635, 0.4437], ["O", 0.8032, 0.3969, 0.5454], ["O", 0.1039, 0.3288, 0.4013], ["O", 0.576, 0.2605, 0.6229], ["O", 0.4887, 0.407, 0.7695], ["O", 0.4044, 0.5473, 0.6439], ["O", 0.8033, 0.7744, 0.7159], ["O", 0.8681, 0.5765, 0.4669], ["Hf", 0.144, 0.889, 0.5882], ["O", 0.755, 0.8938, 0.8052], ["Hf", 0.1183, 0.2655, 0.8292], ["Hf", 0.4669, 0.0796, 0.5811], ["O", 0.3314, 0.3334, 0.572], ["O", 0.6507, 0.8637, 0.4221], ["Hf", 0.5331, 0.7123, 0.4805], ["O", 0.1756, 0.9183, 0.8888], ["O", 0.9799, 0.5297, 0.6045], ["O", 0.0516, 0.6342, 0.7289], ["O", 0.6305, 0.3663, 0.4332], ["O", 0.9932, 0.7283, 0.5484], ["O", 0.9661, 0.9202, 0.4329], ["O", 0.1173, 0.3761, 0.6404], ["O", 0.2696, 0.2692, 0.698], ["O", 0.2843, 0.6173, 0.7111], ["Hf", 0.2917, 0.2222, 0.4999], ["Hf", 0.7888, 0.3707, 0.6292], ["Hf", 0.9751, 0.2046, 0.3366], ["O", 0.632, 0.1245, 0.5349], ["O", 0.1227, 0.0249, 0.5425], ["Hf", 0.3014, 0.4679, 0.3935], ["Hf", 0.9441, 0.2016, 0.6785], ["O", 0.9724, 0.5931, 0.3527], ["O", 0.5529, 0.3582, 0.8882], ["Hf", 0.2458, 0.46, 0.5765], ["Hf", 0.6786, 0.0399, 0.4625], ["Hf", 0.1446, 0.6465, 0.3925], ["O", 0.3058, 0.9235, 0.5407], ["Ti", 0.7609, 0.1373, 0.8018], ["O", 0.1645, 0.3658, 0.8967], ["O", 0.9391, 0.3847, 0.6993], ["Hf", 0.6702, 0.5612, 0.7284], ["O", 0.7947, 0.1978, 0.6275], ["Hf", 0.5237, 0.4873, 0.5944], ["O", 0.509, 0.9474, 0.6184], ["H", 0.7716, 0.5708, 0.2181], ["H", 0.3445, 0.0245, 0.3], ["H", 0.0929, 0.3985, 0.2646], ["H", 0.3008, 0.1334, 0.2866], ["H", 0.4739, 0.3456, 0.9071], ["H", 0.1084, 0.403, 0.9068], ["H", 0.1042, 0.8307, 0.8995], ["H", 0.9566, 0.997, 0.8693]]}, "structure_after_r2scan": {"lattice_angstrom": [[11.424, 0.0, 0.0], [-5.712, 9.894, 0.0], [0.0, 0.0, 24.683]], "sites_fractional": [["W", 0.1735, 0.7084, 0.0649], ["Se", 0.8393, 0.3735, 0.9972], ["Se", 0.8396, 0.3746, 0.1331], ["W", 0.3392, 0.0404, 0.0656], ["Se", 0.0065, 0.708, 0.9973], ["Se", 0.0076, 0.7082, 0.1323], ["W", 0.1726, 0.2084, 0.066], ["Se", 0.8401, 0.8751, 0.9972], ["Se", 0.8396, 0.8736, 0.1331], ["W", 0.3405, 0.5408, 0.065], ["Se", 0.005, 0.206, 0.9982], ["Se", 0.0052, 0.2072, 0.1336], ["W", 0.5058, 0.8739, 0.0651], ["Se", 0.1729, 0.541, 0.998], ["Se", 0.1732, 0.5409, 0.1326], ["W", 0.505, 0.3724, 0.0651], ["Se", 0.1734, 0.0433, 0.9983], ["Se", 0.1723, 0.0408, 0.1333], ["W", 0.6731, 0.7088, 0.0648], ["Se", 0.3394, 0.3732, 0.9976], ["Se", 0.3399, 0.3747, 0.1332], ["W", 0.8393, 0.0402, 0.0657], ["Se", 0.5062, 0.7078, 0.9971], ["Se", 0.5065, 0.7077, 0.1327], ["W", 0.6731, 0.2076, 0.0654], ["Se", 0.34, 0.8751, 0.9973], ["Se", 0.3394, 0.8737, 0.133], ["W", 0.8405, 0.5408, 0.0648], ["Se", 0.5055, 0.2054, 0.9978], ["Se", 0.506, 0.207, 0.1332], ["W", 0.0063, 0.8746, 0.0651], ["Se", 0.6728, 0.5408, 0.9976], ["Se", 0.6716, 0.5402, 0.1311], ["W", 0.0052, 0.3733, 0.0654], ["Se", 0.6731, 0.0409, 0.9977], ["Se", 0.6724, 0.0405, 0.1331], ["O", 0.0221, 0.8688, 0.6538], ["O", 0.3871, 0.6837, 0.8263], ["O", 0.7324, 0.2834, 0.8083], ["O", 0.7856, 0.1249, 0.7347], ["O", 0.8305, 0.8346, 0.5459], ["O", 0.3636, 0.6162, 0.4435], ["Hf", 0.8553, 0.6496, 0.3171], ["Hf", 0.5539, 0.3032, 0.8146], ["Hf", 0.0101, 0.5583, 0.5184], ["Hf", 0.401, 0.2052, 0.6835], ["Hf", 0.1285, 0.9786, 0.3765], ["O", 0.2765, 0.0246, 0.7354], ["O", 0.5958, 0.8777, 0.5232], ["Hf", 0.5544, 0.7922, 0.7861], ["O", 0.234, 0.5666, 0.3517], ["O", 0.915, 0.1919, 0.8375], ["Hf", 0.3074, 0.914, 0.459], ["O", 0.719, 0.683, 0.3593], ["O", 0.0315, 0.8643, 0.7788], ["O", 0.6211, 0.4467, 0.5342], ["O", 0.029, 0.5099, 0.8206], ["Ti", 0.6119, 0.5071, 0.3954], ["O", 0.1764, 0.7059, 0.4744], ["Hf", 0.7868, 0.6378, 0.5223], ["Hf", 0.2118, 0.6181, 0.7891], ["Hf", 0.8251, 0.8227, 0.6363], ["O", 0.7797, 0.4779, 0.6936], ["Hf", 0.8139, 0.887, 0.3787], ["Hf", 0.4412, 0.7443, 0.6529], ["O", 0.3096, 0.0589, 0.6275], ["O", 0.8424, 0.6301, 0.2402], ["O", 0.8795, 0.0255, 0.6313], ["O", 0.2911, 0.0559, 0.3136], ["Hf", 0.1106, 0.5571, 0.6623], ["O", 0.4894, 0.8601, 0.7234], ["O", 0.8575, 0.2823, 0.3525], ["Hf", 0.3531, 0.4495, 0.7227], ["O", 0.8316, 0.0055, 0.3207], ["O", 0.2124, 0.8409, 0.3848], ["Hf", 0.1267, 0.8305, 0.716], ["O", 0.5303, 0.1868, 0.7348], ["O", 0.524, 0.4216, 0.6735], ["O", 0.6387, 0.815, 0.632], ["O", 0.8762, 0.0859, 0.4261], ["O", 0.2576, 0.8218, 0.7799], ["O", 0.6548, 0.6281, 0.4614], ["O", 0.9671, 0.8452, 0.3341], ["O", 0.4636, 0.4675, 0.36], ["Hf", 0.9826, 0.2783, 0.4681], ["O", 0.2586, 0.2069, 0.827], ["O", 0.1951, 0.7789, 0.6498], ["O", 0.7727, 0.2474, 0.4568], ["O", 0.7123, 0.4634, 0.3466], ["O", 0.0909, 0.425, 0.528], ["O", 0.0153, 0.0266, 0.8407], ["Hf", 0.4432, 0.9964, 0.7656], ["O", 0.1106, 0.1264, 0.3528], ["O", 0.4175, 0.095, 0.8291], ["Hf", 0.961, 0.0035, 0.5031], ["O", 0.1018, 0.2042, 0.4986], ["O", 0.4592, 0.585, 0.5477], ["O", 0.7251, 0.6271, 0.6083], ["Hf", 0.8204, 0.399, 0.3963], ["O", 0.267, 0.6303, 0.6026], ["O", 0.4935, 0.9849, 0.4388], ["O", 0.8428, 0.0893, 0.5246], ["Hf", 0.2071, 0.0159, 0.823], ["O", 0.0035, 0.4646, 0.4401], ["O", 0.9896, 0.0852, 0.7369], ["Ti", 0.906, 0.9237, 0.7706], ["O", 0.3505, 0.3643, 0.4552], ["O", 0.0717, 0.2977, 0.2746], ["Hf", 0.705, 0.0037, 0.5894], ["O", 0.5826, 0.983, 0.8145], ["Ti", 0.6455, 0.2991, 0.5028], ["O", 0.198, 0.4132, 0.7762], ["Hf", 0.8792, 0.4578, 0.7676], ["O", 0.5371, 0.6413, 0.7372], ["O", 0.4563, 0.1879, 0.5176], ["O", 0.7423, 0.5116, 0.7932], ["O", 0.2494, 0.0529, 0.4456], ["O", 0.8023, 0.3887, 0.5466], ["O", 0.1013, 0.32, 0.4034], ["O", 0.5745, 0.2519, 0.6234], ["O", 0.4875, 0.4063, 0.7704], ["O", 0.4012, 0.5369, 0.6446], ["O", 0.803, 0.768, 0.7166], ["O", 0.8675, 0.5688, 0.4682], ["Hf", 0.1427, 0.8812, 0.589], ["O", 0.7509, 0.8771, 0.8066], ["Hf", 0.1148, 0.2563, 0.8289], ["Hf", 0.4657, 0.0703, 0.5817], ["O", 0.3309, 0.3235, 0.5739], ["O", 0.6522, 0.8555, 0.4241], ["Hf", 0.5336, 0.7049, 0.4819], ["O", 0.1669, 0.9122, 0.8895], ["O", 0.9791, 0.521, 0.6056], ["O", 0.0508, 0.6276, 0.73], ["O", 0.6298, 0.3589, 0.4345], ["O", 0.9925, 0.719, 0.5501], ["O", 0.9646, 0.9103, 0.4346], ["O", 0.1154, 0.3681, 0.6419], ["O", 0.2679, 0.2622, 0.6985], ["O", 0.2827, 0.6111, 0.7121], ["Hf", 0.2879, 0.2109, 0.5023], ["Hf", 0.7877, 0.3633, 0.6306], ["Hf", 0.9739, 0.1952, 0.3385], ["O", 0.6316, 0.116, 0.5367], ["O", 0.1204, 0.0164, 0.5435], ["Hf", 0.2992, 0.4575, 0.3948], ["Hf", 0.9427, 0.195, 0.6806], ["O", 0.97, 0.5842, 0.3543], ["O", 0.5448, 0.3606, 0.8867], ["Hf", 0.2444, 0.4507, 0.5784], ["Hf", 0.6778, 0.0308, 0.4638], ["Hf", 0.1417, 0.6368, 0.3937], ["O", 0.3042, 0.9158, 0.5415], ["Ti", 0.7589, 0.134, 0.8043], ["O", 0.1715, 0.3633, 0.8943], ["O", 0.9374, 0.3782, 0.7008], ["Hf", 0.6678, 0.555, 0.728], ["O", 0.794, 0.1906, 0.6293], ["Hf", 0.5224, 0.4794, 0.5954], ["O", 0.5066, 0.938, 0.6195], ["H", 0.7763, 0.5845, 0.2121], ["H", 0.3481, 0.0198, 0.3034], ["H", 0.0932, 0.3865, 0.2633], ["H", 0.3036, 0.1271, 0.2892], ["H", 0.4742, 0.3619, 0.9074], ["H", 0.1195, 0.402, 0.9083], ["H", 0.1277, 0.8188, 0.8992], ["H", 0.9612, 0.9866, 0.8726]]}, "definitions": "The barrier for holes is the channel's valence edge less the insulator's, and that for electrons is the insulator's conduction edge less the channel's. By our own rule, the glass's valence edge passes over one filled level for every 20 anions, which in oxides usually puts it 0.2 to 0.7 eV under the highest, and with nitrogen can put it further. Its conduction edge passes over up to as many empty levels that are spread over fewer than ten atoms.", "run_times": ["r²SCAN and HSE06 on the channel in our DFT code, 2 runs (3 to 12 atoms): 24 to 45 s each on 16 vCPUs (AMD EPYC, Intel Xeon).", "melt, quench and vibrations of the glass with PET-MAD, 6 runs (99 atoms): 1,401 to 1,451 s each on 4 vCPUs (AMD EPYC).", "r²SCAN relaxation of the glass in our DFT code, 6 runs (99 atoms): 182 to 562 s each on 16 vCPUs (AMD EPYC).", "levels of the glass in our DFT code, once with HSE06 and twice with dielectric-dependent PBE0, 6 runs (99 atoms): 435 to 839 s each on 16 vCPUs (AMD EPYC, Intel Xeon).", "melt and quench of the film with PET-MAD, 16 runs (132 atoms): 1,565 to 3,953 s each on 4 vCPUs (AMD EPYC).", "relaxation of the sheet on the film with PET-MAD and D3, 16 runs (168 atoms): 408 to 950 s each on 4 vCPUs (AMD EPYC).", "r²SCAN+rVV10 relaxation of the stack in our DFT code, 16 runs (168 atoms): 95 to 374 s each on 16 vCPUs (AMD EPYC, Intel Xeon)."]}